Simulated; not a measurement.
{"formula": "LuTaO4", "space_group": "I4_1/a", "property": "point defect", "of": {"defect": "W on Ta's site"}, "method": {"name": "r²SCAN supercell at one k-point, searched from several starting structures in PBEsol, relaxed in VASP, given its energies by single points in our DFT code, corrected for its size, and set against HSE06's band edges", "program": "VASP 6.6.1 for the supercells' structures, with our DFT code for their energies, our DFT code for the band edges and the permittivity, and pydefect 0.10.1 for the correction", "known_error": "Twenty donors' levels were 0.15 eV from measured ones on average, but the seven deeper than 0.1 eV were 0.4 off and the worst 1.4; formation energies were 0.5 eV off for Schottky and Frenkel pairs, nearly all in halides, and a like calculation of neutral oxygen vacancies was 0.8 eV off. All those tests but the oxygen vacancies' had VASP's energies for the supercells, and not our DFT code's. The cells weren't relaxed again in our DFT code, which would usually change the energies only slightly. A capture's relaxation and emission peak are more sensitive to that."}, "notes": ["Charges from +1 to −1 were calculated, in a supercell of 60 atoms whose images lie 9.7 Å apart. There, at one mean-value k-point, away from Γ, VASP relaxed twelve defect structures with PBEsol, and then, with r²SCAN, the best at each charge that the defect held. A relaxation stops, often at its first step in the second functional, once it is predicted to gain under 4 meV more in the first or 8 meV in the second, and that gain is counted. One that runs out of steps may have up to 50 meV left. The size correction (after Kumagai and Oba) uses a static permittivity of 16 to 25 by axis.", "Where W has a partly filled d or f shell, its levels are less sure, since r²SCAN misplaces such a shell.", "Each charge's spin was chosen at a k-point that splits degenerate levels, and in PBEsol unless another came close there, so a higher one may be the true one. Only the nearest neighbours are listed, so longer bonds may be left out. In such a compound of Ta, HSE06's gap may be too wide as well as too narrow, and the levels' depths err with it. The edges' error also passes into the formation energies of charged states, and of those with a shallow or localised carrier.", "Spin–orbit coupling is left out, though it is strong in the 5d shell of W, so any level or spin that involves that shell is less sure.", "The remaining notes are on the crystal's structure and ground state.", "In a wide-gap oxide of Ti, V, Nb, Ta, Mo or W, the gap in r²SCAN is typically 0 to 15% below the measured edge of absorption, by our tests."], "caution": "Some of these results are doubtful; see the notes after them.", "structure": {"origin_choice": 2, "cell": {"a": 5.134, "c": 10.794}, "sites": [["Lu", "4a", 0, 0.25, 0.125], ["Ta", "4b", 0, 0.25, 0.625], ["O", "16f", 0.1848, 0.0007, 0.2834]], "relaxed_in": "r²SCAN", "starting_structure": "a guess, made by putting other elements into another crystal's structure, and relaxing or resizing it with learned potentials"}, "values": {"host_band_gap_eV": 6.01, "stable_charges": [1, 0, -1], "transition_levels": [{"charges": "+1/0", "above_valence_band_eV": 4.09, "below_conduction_band_eV": 1.92}, {"charges": "0/-1", "above_valence_band_eV": 4.67, "below_conduction_band_eV": 1.34}], "formation_energy_with_fermi_level_at_valence_band_top_eV": {"+1": -3.49, "0": 0.6, "-1": 5.27}, "formation_energy_with_fermi_level_in_mid_gap_eV": -0.49, "growth_for_these_energies": {"favours_the_defect": "most", "chemical_potentials_from_elements_at_0_K_eV": {"W": 0.0, "Ta": -3.14}, "in_equilibrium_with": ["solid WO₂ from the Materials Project", "solid Lu₂WO₆ from the Materials Project"]}, "unpaired_electrons": {"+1": 0, "0": 1, "-1": 2}, "capture_of_a_carrier": {"charge_before": 0, "captures": "hole", "zero_phonon_line_eV": 4.09, "relaxation_energy_eV": 0.99, "mean_phonon_energy_meV": 81, "huang_rhys_factor": null, "classical_barrier_to_nonradiative_capture_eV": 2.42, "emission_peak_if_radiative_eV": 3.1, "emission_width_at_300_K_eV": 0.7}}, "ground_state": {"method": "r²SCAN", "program": "our DFT code", "energy_above_hull_meV_per_atom": 14, "magnetic_order": "none"}, "notes_on_the_results": {"notes": ["Aligned by the mean electrostatic potential, HSE06's valence-band top lies 0.73 eV below r²SCAN's, and its conduction-band bottom 0.43 eV above r²SCAN's, whose gap is 4.85 eV with the supercell's settings. These values leave out spin–orbit coupling, which narrows the ground state's gap by 0.05 eV. Unless it is said below, a deep level stays put while those edges move, so its depth changes by that edge's shift.", "The formation energies and levels are from single points in our DFT code with r²SCAN, at the same k-point, on the structures that VASP relaxed: the perfect cell's and the defect's at charges of +1, 0 and −1. The elements' energies are our DFT code's too, as the chemical potentials are. The structures, the spins, the orbitals that decide which states count and the relaxation that follows a capture are VASP's. So are r²SCAN's own gap and band edges above, and the energy by which the perfect crystal traps a carrier, which therefore compares only roughly with the energies here.", "At a charge of +1, it has 4 O at 1.81 Å, where Ta had 4 O at 1.88 Å. At a charge of 0, with one unpaired electron and 84% of the atoms' spin on one W, it has 4 O at 1.86 to 1.89 Å, where Ta had 4 O at 1.88 Å. At a charge of −1, with two unpaired electrons and 86% of the atoms' spin on one W, it has 4 O at 1.97 Å, where Ta had 4 O at 1.88 Å.", "At a charge of 0 the defect can capture a hole from the valence-band top, which frees 4.09 eV. The atoms then move, by 4.2 amu^½ Å in mass-weighted distance, and give 0.99 eV to phonons, so the emission peaks at 3.10 eV. Of that relaxation, 0.38 eV is the correction for the cell's size, mostly for the ions' polarisation beyond it. The motion and its forces are only those within the cell. By the forces that set off that motion, the phonons' mean energy is 81 meV, and so the Huang–Rhys factor is 12. That makes the band 0.67 eV wide at half its height in the cold, and 0.70 eV at 300 K. The two states' parabolas cross 2.4 eV up, which is the classical barrier to capture without light. Any error in HSE06's gap passes into these energies. Stiff modes rule the phonons' mean energy, and far softer ones the atoms' motion, so that Huang–Rhys factor can't be trusted. This isn't the light of a transition within W's own d or f shells, which wasn't calculated. The hole is taken from its band's edge, though by this method it first traps itself in this crystal, by 0.45 eV, which would lower the zero-phonon line by as much. In our tests in GaN, this method's emission peaks were 0.15 to 0.9 eV too low.", "O₂ is taken as no richer than at 1000 K and 1 bar, and all else is at 0 K. With the Fermi level less than 3.49 eV above the valence-band top, or less than 0.74 eV below the conduction-band bottom, its energy is below zero, so it would form until it had pushed the Fermi level back.", "The remaining notes are on the crystal's structure and ground state.", "The crystal lies 14 meV per atom above another structure of this formula, one from the Materials Project in space group P2/c."]}, "run_times": {"this_property": ["Our DFT code, r²SCAN single point (12 atoms, 75 k-points): 9 s on 4 vCPUs (Intel Xeon).", "Our DFT code, HSE06 single point with band energies (12 atoms, 32 k-points, bands at 2 k-points): 15 s on 16 vCPUs (AMD EPYC).", "Our DFT code, r²SCAN single point with band energies (12 atoms, 128 k-points, bands at 4 k-points): 12 s on 4 vCPUs (Intel Xeon).", "Our DFT code, r²SCAN DFPT Γ-point phonons, permittivity and Born charges with their ground state (12 atoms, 75 k-points, further k-points of its own for the field's response): 17 s on 16 vCPUs (AMD EPYC).", "pydefect, finite-size charge corrections, 13 runs: 2 to 3 s each on 4 vCPUs, summing to 29 s.", "Our DFT code, r²SCAN single point, 4 runs (60 atoms, 1 k-point): from 21 s (charged cell) to 44 s (spin-polarised, charged cell) on 4 vCPUs (Intel Xeon), summing to 2.1 min.", "Its runs, timed or not, include those on the perfect crystal, and any on an element, but not those behind its hull of competing phases."]}}